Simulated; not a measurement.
{"formula": "SrEuAl3O7", "space_group": "Cmm2", "property": "orbital make-up of the electronic states", "method": {"name": "r²SCAN, with Löwdin's projections of the states", "program": "our DFT code", "known_error": "In our tests on 61 crystals, our DFT code and VASP agreed within 0.05 eV on a centre and 1 point on a share nine times in ten, but another choice of orbitals often changes a share by 10 to 60% of itself, and typically moves a centre by 0.1 eV, or by 0.3 for an early metal's d and 0.7 for a metal's p."}, "notes": ["Our DFT code projects the states on free atoms' orbitals, made orthogonal by Löwdin's method, and our own script averages over energy, so counts and shares are approximate.", "A shell's centre is the mean energy of the middle 80% of its filled states, over all its element's atoms, and its marks are the means around their 10% and 90% points. Its count includes its share of the bonds, so a formally empty shell has one too.", "What a shell has below the lowest energy that is counted, as in the 2s bands of N, O and F, is left out, so its count can be short.", "Energies are from the valence-band top, and states are counted down to −12 eV. A shell may have gaps between its marks, so its centre is a mean and needn't be a level. Weight in a distant band can pull a mark far out, and the centre too.", "The shares of the highest filled and the lowest empty state are means over any states that are degenerate with them. Those within 0.3 eV can differ, since a flatter band nearby can outweigh that state.", "The rest of the states lies in shells that aren't named, such as most elements' outer s, or in no orbital, as between the atoms. Most metals' empty p shells aren't projected on, so their neighbours' counts and shares take in part of that weight.", "The empty d shell of Sr is projected on for the shares, and not for the counts.", "The d shells of Sr and Eu are wide enough to take in part of the neighbours' states, so their weight in the filled states can be too high.", "These states are calculated without spin–orbit coupling, which would split Eu 4f.", "The remaining notes are on the crystal's structure and ground state.", "r²SCAN puts Eu's filled 4f levels too high, which narrows the gap of a compound of divalent Eu or closes it, and its volume can be 5% too small. It also binds trivalent Eu too weakly, by about 0.6 eV for each Eu atom beyond its usual error, in our test against measurement.", "Beside the open 4f shell of trivalent Ce, Eu or Yb, the gap in r²SCAN usually opens at the 4f levels, and was 4 to 8 times too narrow in our tests on five oxides.", "r²SCAN can choose the wrong magnetic order, or give one to a crystal that really has none."], "caution": "The crystal's structure or ground state is in some doubt; see the notes after the results.", "values": {"filled_shells": {"Eu 5d": {"electrons_per_atom": 1.1, "centre_eV": -2.35, "lower_mark_eV": -4.3, "upper_mark_eV": -0.9}, "Eu 4f": {"electrons_per_atom": 6.2, "centre_eV": -0.75, "lower_mark_eV": -1.6, "upper_mark_eV": -0.1}, "Al 3p": {"electrons_per_atom": 0.7, "centre_eV": -3.02, "lower_mark_eV": -4.3, "upper_mark_eV": -1.6}, "O 2p": {"electrons_per_atom": 5.2, "centre_eV": -1.98, "lower_mark_eV": -4.1, "upper_mark_eV": -0.6}}, "shares_within_0.3_eV_of_the_valence_band_top_percent": {"Eu 4f": 65, "O 2p": 32, "Al 3p": 1, "the rest": 2}, "shares_within_0.3_eV_of_the_conduction_band_bottom_percent": {"Eu 4f": 83, "O 2p": 14, "the rest": 1}, "shares_of_the_highest_filled_state_percent": {"O 2p": 52, "Eu 4f": 45, "the rest": 2}, "shares_of_the_lowest_empty_state_percent": {"Eu 4f": 88, "O 2p": 10, "Al 3p": 1, "the rest": 1}, "other_spins_edge_below_the_valence_band_top_eV": 0.3, "other_spins_edge_above_the_conduction_band_bottom_eV": 3.92, "top_and_bottom_have_opposite_spins": false}, "structure": {"cell": {"a": 11.01, "b": 11.125, "c": 5.165}, "sites": [["Sr", "4e", 0, 0.1615, 0], ["Eu", "4d", 0.3389, 0, 0.0224], ["Al", "4c", 0.25, 0.25, 0.503], ["Al", "4d", 0.1474, 0, 0.469], ["Al", "4e", 0, 0.3592, 0.5486], ["O", "2a", 0, 0, 0.3524], ["O", "2b", 0, 0.5, 0.7017], ["O", "4d", 0.1576, 0, 0.8033], ["O", "4e", 0, 0.3718, 0.2117], ["O", "8f", 0.1254, 0.2898, 0.6941], ["O", "8f", 0.2175, 0.1229, 0.3091]], "relaxed_in": "r²SCAN", "starting_structure": "a guess, made by putting other elements into another crystal's structure, and relaxing or resizing it with learned potentials"}, "ground_state": {"method": "r²SCAN", "program": "our DFT code", "energy_above_hull_meV_per_atom": 15, "magnetic_order": "ferromagnetic", "kind_of_order_is_decided_in_this_method": false}, "notes_on_the_results": {"notes": ["The remaining notes are on the crystal's structure and ground state.", "Its Eu has a moment of about 6 μB, which marks it as trivalent, or nearly so. The real trivalent ion has no moment in its ground state, since its orbital moment, which is left out here, cancels its spin. r²SCAN also puts its one empty majority-spin 4f level at or just above the Fermi level, which closes any real gap or makes it far too narrow.", "The magnetic order is undecided, since the lowest states are too close to rank with confidence."]}, "run_times": {"this_property": ["Our DFT code, r²SCAN single point with density of states, 2 runs (24 atoms, 96 k-points, 539-point k-mesh for the density of states, spin-polarised): 2.2 to 3.7 min each on 16 vCPUs (Intel Xeon).", "Of these, the runs added for the analysis of the shells (methods run: r²SCAN) used 35 vCPU-minutes.", "Of these, the runs added for the analysis of the band edges (methods run: r²SCAN) used 59 vCPU-minutes.", "A calculation may also rest on runs that weren't added for it."]}}